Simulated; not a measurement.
{"formula": "Ba3Zn6Si4TeO20", "space_group": "C2/m", "property": "surface energy and band edges", "of": {"face": "(0 1 0)", "terminations": ["half a plane of O, with Si2O4 at 0.18 Å beneath it as cut", "half a plane of O, with Ba3TeO4 at 1.36 Å beneath it as cut"]}, "method": {"name": "r²SCAN on a slab, with HSE06 for the band edges that are marked so", "program": "dft", "known_error": "In our tests on ten faces, ionisation energies were on average 0.4 eV off in HSE06 and 0.8 in r²SCAN, and up to 1.1 and 1.7 too low (MgO), and seven faces' affinities 0.3 and 0.4 eV off on average, and up to 0.9 and 1.2; the surface energy is untested."}, "notes": ["The band edges are the crystal's own, and leave out the face's states in the gap, which either side may hold.", "The cut leaves half of one plane on each side, and a face that ends in a whole plane can have very different values.", "The cut breaks 11.5 Ba–O (2.79 to 3.31 Å), 5.1 Zn–O (1.95 to 2.32 Å), 2.6 Si–O (1.68 Å) and 1.3 Te–O (1.95 Å) bonds per nm², besides 2.6 Ba–O (3.49 Å) contacts, for the two new faces together.", "The slab's two sides differ, so its energy and stress are their means, and any pair of numbers is in the order of the terminations.", "The slab is bare and stoichiometric. A learned potential (PET-OMat) chose its cut and starting positions, from which r²SCAN relaxed it, with its middle held. A reconstruction may have been missed.", "The values leave out spin–orbit coupling.", "The remaining notes are on the crystal's structure and ground state.", "The gap in r²SCAN is typically 20 to 30% too narrow, by our tests."], "caution": "Some of these results are doubtful; see the notes after them.", "values": {"mean_surface_energy_J_per_m2": 1.3, "ionisation_energy_eV": [7.03, 5.42], "electron_affinity_eV": [3.56, 1.96], "ionisation_energy_hse06_eV": [7.91, 6.33], "electron_affinity_hse06_eV": [3.2, 1.62], "empty_surface_states_below_conduction_bottom_eV": 0.49, "mean_tensile_surface_stress_averaged_over_directions_N_per_m": 0.5, "outer_atoms_move_out_from_slab_middle_A": [{"O": -0.37}, {"O": -0.2}]}, "structure": {"cell": {"a": 15.968, "b": 11.499, "c": 5.139, "beta": 107.24}, "sites": [["Ba", "2a", 0, 0, 0], ["Ba", "4i", 0.2873, 0, 0.2514], ["Zn", "4h", 0, 0.3444, 0.5], ["Zn", "8j", 0.1435, 0.2798, 0.1717], ["Si", "8j", 0.1498, 0.131, 0.6575], ["Te", "2b", 0, 0.5, 0], ["O", "4i", 0.1101, 0, 0.5346], ["O", "4i", 0.4298, 0, 0.633], ["O", "8j", 0.0707, 0.3818, 0.8931], ["O", "8j", 0.09, 0.2258, 0.4488], ["O", "8j", 0.141, 0.1362, 0.9639], ["O", "8j", 0.2493, 0.3657, 0.3406]], "relaxed_in": "r²SCAN", "starting_structure": "a calculated one from the Materials Project", "slab": {"atoms": 102, "thickness_A": 17.2, "surface_cell": {"a": 5.14, "b": 15.26, "gamma": 91.5}}}, "ground_state": {"method": "r²SCAN", "program": "dft", "energy_above_hull_meV_per_atom": 0, "magnetic_order": "none"}, "notes_on_the_results": {"notes": ["Relaxing forms new Zn–O bonds of 1.97 Å in place of severed ones.", "It moves O atoms by up to 1.2 Å, so the values are of a face that has rearranged, and may no longer end as it was cut.", "Another cut of this face gives 1.24 J/m², as the mean of its two sides."]}, "run_times": {"this_property": ["The learned potential PET-OMat, first guess at the structure, which DFT may not use (34 atoms): 18 s on 4 vCPUs (Intel Xeon).", "The learned potential PET-OMat, screening and relaxations of candidate slabs, 5 runs: from 1.9 min (at most 128 atoms, 1 face) to 20 min (at most 128 atoms, 13 faces) on 16 vCPUs (AMD EPYC), summing to 35 min.", "r²SCAN single point, 26 runs: from 17 s (68 atoms, 3 k-points, cell with vacuum) to 16 min (170 atoms, 36 k-points, cell with vacuum) on 16 vCPUs (Intel Xeon), summing to 80 min.", "r²SCAN single point (34 atoms, 32 k-points): 22 s on 4 vCPUs (Intel Xeon).", "r²SCAN relaxation in a fixed cell, 9 runs (cell with vacuum): from 48 s (68 atoms, 8 k-points, 5 steps) to 10 min (102 atoms, 32 k-points, 6 steps) on 16 vCPUs (Intel Xeon), summing to 22 min.", "r²SCAN single point with band energies, 4 runs (102 atoms, cell with vacuum): from 2.7 min (8 k-points, bands at 18 k-points) to 8.0 min (66 k-points, bands at 22 k-points) on 16 vCPUs (Intel Xeon), summing to 18 min.", "r²SCAN single point with band energies, 2 runs (34 atoms, bands at 1 k-point): 12 s (12 k-points) and 14 s (18 k-points) on 4 vCPUs (Intel Xeon).", "HSE06 single point with band energies (34 atoms, 12 k-points, bands at 1 k-point): 27 s on 16 vCPUs (AMD EPYC).", "HSE06 single point, 4 runs (68 atoms, cell with vacuum): from 1.7 min (3 k-points) to 8.3 min (12 k-points) on 16 vCPUs (Intel Xeon), summing to 15 min.", "Together these used 45 vCPU-hours.", "These runs were for 6 cuts of its faces together."]}}